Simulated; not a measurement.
{"formula": "BaV2O6", "space_group": "C2/m", "property": "electric field gradients and quadrupole couplings", "method": {"name": "r²SCAN", "program": "dft", "known_error": "In our tests on 74 crystals, 83 quadrupole couplings of various elements lay typically 10% from the measured ones, and within 25% four times in five, though small ones can be far off."}, "notes": ["The gradients are for atoms at rest. Vzz is the tensor's principal value of largest size. A coupling is the size of eQVzz/h, for the isotope's tabulated quadrupole moment Q (Stone, IAEA, INDC(NDS)-0833, 2021). A site's number counts its element's sites in the structure's order.", "The remaining notes are on the crystal's structure and ground state.", "In our tests on thirteen oxides of pentavalent V, the gap in r²SCAN was from 13% narrower than the measured one to 30% wider, and more often wider."], "caution": "Some of these results are doubtful; see the notes after them.", "values": {"sites": {"Ba": {"Vzz_1e21_V_per_m2": -20.9, "asymmetry": 0.51, "isotope": "137Ba", "quadrupole_coupling_size_MHz": 119, "highest_NQR_line_MHz": 62.1}, "V": {"Vzz_1e21_V_per_m2": -4.66, "asymmetry": 0.5, "Vzz_axis": "towards a neighbouring O", "isotope": "51V", "quadrupole_coupling_size_MHz": 5.85, "highest_NQR_line_MHz": 1.22}, "O1": {"Vzz_1e21_V_per_m2": -3.2, "asymmetry": 0.96, "isotope": "17O", "quadrupole_coupling_size_MHz": 1.98, "highest_NQR_line_MHz": 0.528}, "O2": {"Vzz_1e21_V_per_m2": -2.08, "asymmetry": 0.21, "isotope": "17O", "quadrupole_coupling_size_MHz": 1.29, "highest_NQR_line_MHz": 0.382}, "O3": {"Vzz_1e21_V_per_m2": 5.31, "asymmetry": 0.78, "isotope": "17O", "quadrupole_coupling_size_MHz": 3.29, "highest_NQR_line_MHz": 0.902}}}, "structure": {"cell": {"a": 9.112, "b": 3.659, "c": 7.66, "beta": 104.9}, "sites": [["Ba", "2a", 0, 0, 0], ["V", "4i", 0.1794, 0, 0.6241], ["O", "4i", 0.0101, 0, 0.6663], ["O", "4i", 0.2945, 0, 0.8342], ["O", "4i", 0.3054, 0, 0.4377]], "relaxed_in": "r²SCAN", "starting_structure": "a calculated one from the Alexandria database"}, "ground_state": {"method": "r²SCAN", "program": "dft", "energy_above_hull_meV_per_atom": 83, "magnetic_order": "none"}, "notes_on_the_results": {"notes": ["By Löwdin's projections, V's d orbitals hold 3.20 electrons, and dxy + dx²−y² − (dxz + dyz)/2 − dz² is −0.11, with z along the axis of Vzz. These counts move charge from anions to cations, so they compare only between sites with like neighbours, and to about 0.03 electron. A positive imbalance makes Vzz more positive, but uneven p orbitals, which aren't counted, often outweigh it.", "Where the asymmetry is near 1, Vzz's sign and axis say little.", "The remaining notes are on the crystal's structure and ground state.", "The crystal lies 83 meV per atom above another structure of this formula, one from the Materials Project in space group C222."]}, "run_times": {"this_property": ["r²SCAN single point with electric field gradients (9 atoms, 320 k-points): 13 s on 4 vCPUs (AMD EPYC).", "r²SCAN single point (9 atoms, 320 k-points): 17 s on 4 vCPUs (AMD EPYC).", "Together these used 2.0 vCPU-minutes."]}}